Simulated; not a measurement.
{"formula": "Li4CoPtO6", "space_group": "C2", "property": "magnetocrystalline anisotropy and orbital moments", "method": {"name": "r²SCAN with spin–orbit coupling, by second variation with a local stand-in for r²SCAN's exchange–correlation kernel in the spins' response", "program": "dft", "known_error": "On insulators with first-row d³ or high-spin d⁵ ions in our tests, it missed the measured anisotropy by up to 0.35 meV per magnetic atom."}, "notes": ["These values belong to the calculated collinear order, which may well not be the real one, and another order would have others.", "The finest k-mesh has 3,584 points, with 68 empty bands and a smearing of 0.1 eV.", "An element's sites are numbered as they come in the structure.", "The remaining notes are on the crystal's structure and ground state.", "In our tests on oxides, the gap in r²SCAN with a U missed measured ones by 0.5 eV on average, and was about as often too wide as too narrow.", "r²SCAN+U can choose the wrong magnetic order, or give one to a crystal that really has none."], "caution": "Some of these results are doubtful; see the notes after them.", "structure": {"cell": {"a": 5.027, "b": 8.72, "c": 4.995, "beta": 109.59}, "sites": [["Li", "2a", 0, 0, 0], ["Li", "2a", 0, 0.3252, 0], ["Li", "2a", 0, 0.6735, 0], ["Li", "2b", 0, 0.1645, 0.5], ["Co", "2b", 0, 0.8318, 0.5], ["Pt", "2b", 0, 0.4985, 0.5], ["O", "4c", 0.2267, 0.6736, 0.7295], ["O", "4c", 0.2375, 0.8353, 0.275], ["O", "4c", 0.2374, 0.9856, 0.7284]], "relaxed_in": "r²SCAN+U (U = 2.3 eV on Co)", "starting_structure": "a calculated one from the Open Quantum Materials Database"}, "values": {"anisotropy_constant_MJ_per_m3": null}, "ground_state": {"method": "r²SCAN+U", "program": "dft", "energy_above_hull_meV_per_atom": 3, "magnetic_order": "ferromagnetic", "kind_of_order_is_decided_in_this_method": false}, "notes_on_the_results": {"notes": ["None of the figures below is given as a value, since r²SCAN loses the gap that the crystal has in its ground state.", "Spin–orbit coupling is added to the collinear state by second variation. In r²SCAN the spin moments within atomic spheres are Co 0.54, Pt 0.09, O1 0.03, O2 0.05, O3 0.06 μB. This calculation leaves out the U, so its moments and gap differ from the ground state's. The net spin moment gives μ₀M = 0.11 T.", "The easiest direction comes out as [−0.81 0 1]. Spins along b cost 0.35 meV per magnetic atom more, and along [1 0 0.91], the hardest, 0.45. The barrier between the first two is K = 0.55 MJ/m³, to within about 1.50 from the k-points and their smearing.", "Orbital moments within atomic spheres, in second variation, with the spins along [−0.81 0 1] and then along b, and positive where parallel to the atom's spin: Co 0.083 and 0.084; Pt 0.074 and 0.076; O1 −0.001 and 0.013; O2 0.009 and 0.006; O3 0.015 and 0.004 μB.", "The remaining notes are on the crystal's structure and ground state.", "The magnetic order is undecided, since the lowest states are too close to rank with confidence."]}, "run_times": {"this_property": ["r²SCAN single point with force-theorem magnetic anisotropy, 2 runs (12 atoms, 100 k-points, spin-polarised): 98 s each on 4 vCPUs (Intel Xeon).", "r²SCAN single point with force-theorem magnetic anisotropy, 4 runs (12 atoms, 448 k-points, spin-polarised): from 42 s to 5.7 min (3,584-point k-mesh for the non-self-consistent bands) on 16 vCPUs, summing to 9.8 min.", "pymatgen, Ewald sums of magnetic dipoles: 1 s on 4 vCPUs (Intel Xeon).", "Together these used 2.8 vCPU-hours."]}}